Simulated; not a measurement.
{"formula": "CsCu2PtCl8", "space_group": "R-3", "property": "orbital make-up of the electronic states", "method": {"name": "r²SCAN+U+rVV10 (U = 3 eV on Cu), with Löwdin's projections of the states", "program": "our DFT code", "known_error": "In our tests on eleven compounds of Cr to Ni, VASP's U, which acts on other orbitals than our DFT code's, gave the d states 1 to 9 points more of the valence edge, in one made the lowest empty state another band's, and moved the d states' centre up by up to 0.4 eV and the anion's p down by up to 0.6 in the five where those were compared, while another choice of orbitals often changes a share by 10 to 60% of itself."}, "notes": ["Our DFT code projects the states on free atoms' orbitals, made orthogonal by Löwdin's method, and our own script averages over energy, so counts and shares are approximate.", "A shell's centre is the mean energy of the middle 80% of its filled states, over all its element's atoms, and its marks are the means around their 10% and 90% points. Its count includes its share of the bonds, so a formally empty shell has one too.", "Energies are from the Fermi level, and states are counted down to −12 eV, or −17 for Cs 5p and Cl 3p. A shell may have gaps between its marks, so its centre is a mean and needn't be a level. Weight in a distant band can pull a mark far out, and the centre too.", "The U lowers the filled states of the shell that it acts on and raises the empty ones, so these figures depend on its size.", "Densities of states are of both spins, and are converged to about 5%, except beside narrow peaks and in dips. Those at the Fermi level are averaged over about 0.1 eV, so beside a steep edge they take in its tail.", "The empty d shell of Cs isn't projected on, though those of Ca, Sr and Ba are. So the other atoms' figures take in part of that weight, and can read up to about a fifth higher than they would beside one of those three.", "The rest of the states lies in shells that aren't named, such as most elements' outer s, or in no orbital, as between the atoms. Most metals' empty p shells aren't projected on, so their neighbours' counts and shares take in part of that weight.", "These states are calculated without spin–orbit coupling, which would split Cs 5p and Pt 5d.", "The remaining notes are on the crystal's structure and ground state.", "r²SCAN+U+rVV10 can choose the wrong magnetic order, or give one to a crystal that really has none."], "caution": "The crystal's structure or ground state is in some doubt; see the notes after the results.", "structure": {"cell": {"a": 6.174, "c": 26.732}, "sites": [["Cs", "3a", 0, 0, 0], ["Cu", "6c", 0, 0, 0.2358], ["Pt", "3b", 0, 0, 0.5], ["Cl", "6c", 0, 0, 0.3177], ["Cl", "18f", 0.0245, 0.3207, 0.5507]], "relaxed_in": "r²SCAN+U+rVV10 (U = 3 eV on Cu)", "starting_structure": "a calculated one from the Alexandria database"}, "values": {"filled_shells": {"Cs 5p": {"electrons_per_atom": 6.0, "centre_eV": -6.68, "lower_mark_eV": -7.0, "upper_mark_eV": -6.1}, "Cu 3d": {"electrons_per_atom": 9.6, "centre_eV": -2.85, "lower_mark_eV": -4.3, "upper_mark_eV": -1.0}, "Pt 5d": {"electrons_per_atom": 8.1, "centre_eV": -4.46, "lower_mark_eV": -6.5, "upper_mark_eV": -1.5}, "Cl 3p": {"electrons_per_atom": 5.4, "centre_eV": -2.91, "lower_mark_eV": -5.8, "upper_mark_eV": -0.8}}, "states_at_the_fermi_level_per_eV_per_atom": 0.49, "mean_states_per_eV_per_atom_in_ranges_from_the_fermi_level": {"−1.5 to 0 eV": 0.86, "−0.3 to 0 eV": 0.28, "0 to 0.3 eV": 0.28, "0 to 1.5 eV": 0.28}, "shares_at_the_fermi_level_percent": {"Cu 3d": 50, "Cl 3p": 43, "Pt 5d": 4, "the rest": 3}, "states_at_the_fermi_level_per_eV_per_atom_of_its_element": {"Cu 3d": 1.45, "Pt 5d": 0.21, "Cl 3p": 0.32}}, "ground_state": {"method": "r²SCAN+U+rVV10", "program": "our DFT code", "energy_above_hull_meV_per_atom": 92, "magnetic_order": "ferromagnetic", "kind_of_order_is_decided_in_this_method": false}, "notes_on_the_results": {"notes": ["Within 1.5 eV of the Fermi level the density of states, per eV and atom and averaged over about 0.1 eV, is highest (1.47) at −1.10 eV. Unaveraged, it is under 0.002, as in a gap or a very light band, from about +0.17 to +1.02 eV.", "The remaining notes are on the crystal's structure and ground state.", "The magnetic order is undecided, since the lowest states are too close to rank with confidence.", "The Cu ions lie on a symmetry axis and, by a rough count from the net moment, may have their d level partly filled. Uniform strains that split it led to no clearly lower state, but no run started from a Jahn–Teller distortion that alternates from ion to ion. So r²SCAN+U+rVV10 could have missed a gap that needs such a distortion, or an order of the orbitals or charges.", "The electrons with a U may settle in several states, and this is the lowest that a search found in this cell.", "The ground state's Fermi level lies about 0.1 eV below a gap of about 0.9 eV, with 1 hole between them for every 12 atoms.", "The crystal comes out as a metal with its U, which suits insulators: a U favours moments, and an order of charges or orbitals that would open a gap can be missed."]}, "run_times": {"this_property": ["Our DFT code, r²SCAN+U+rVV10 single point with density of states (12 atoms, 7×7×7 k-mesh, 13×13×13 k-mesh for the density of states, spin-polarised): 2.0 min on 16 vCPUs (Intel Xeon)."]}}